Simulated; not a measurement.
{"formula": "Cu3Sn3S8", "space_group": "R-3m", "property": "electric field gradients and quadrupole couplings", "method": {"name": "r²SCAN", "program": "dft", "known_error": "In our tests on 74 crystals, none a known magnet or with a U, 83 quadrupole couplings lay typically 10% from the measured ones, but small ones can be far off, and in four salts with nearly degenerate d orbitals Fe's Mössbauer splittings were mostly 1.6 to 3 times too large."}, "notes": ["The gradients are for atoms at rest. Vzz is the tensor's principal value of largest size. A coupling is the size of eQVzz/h, for the isotope's tabulated quadrupole moment Q (Stone, IAEA, INDC(NDS)-0833, 2021). A site's number counts its element's sites in the structure's order.", "Spin–orbit coupling is left out, which can move the gradients at and beside Sn. In our tests it moved some heavy elements' by next to nothing, and Bi's in Bi₂Se₃ by over half.", "The gradients are those of the magnetic state, whose order, uneven filling of the orbitals or slight distortion can give a site a gradient or an asymmetry that the structure's symmetry forbids. Where it makes a site's atoms differ, the largest is given. An NQR line leaves out the hyperfine field of that order, which would split it.", "The remaining notes are on the crystal's structure and ground state.", "r²SCAN can give a metal moments that are too large, or that the real one lacks, and can choose the wrong order."], "caution": "Some of these results are doubtful; see the notes after them.", "values": {"sites": {"Cu1": {"Vzz_1e21_V_per_m2": 0.94, "asymmetry": 0.0, "Vzz_axis": "along c", "isotope": "63Cu", "quadrupole_coupling_size_MHz": 5.03, "highest_NQR_line_MHz": 2.51}, "Cu2": {"Vzz_1e21_V_per_m2": 0.94, "asymmetry": 0.0, "Vzz_axis": "along c (towards a neighbouring S)", "isotope": "63Cu", "quadrupole_coupling_size_MHz": 5.01, "highest_NQR_line_MHz": 2.51}, "Sn": {"Vzz_1e21_V_per_m2": 4.85, "asymmetry": 0.25}, "S1": {"Vzz_1e21_V_per_m2": -0.48, "asymmetry": 0.0, "isotope": "33S", "quadrupole_coupling_size_MHz": 0.814, "highest_NQR_line_MHz": 0.407}, "S2": {"Vzz_1e21_V_per_m2": -4.95, "asymmetry": 0.46, "isotope": "33S", "quadrupole_coupling_size_MHz": 8.3, "highest_NQR_line_MHz": 4.3}}}, "structure": {"cell": {"a": 7.354, "c": 17.724}, "sites": [["Cu", "3a", 0, 0, 0], ["Cu", "6c", 0, 0, 0.3881], ["Sn", "9d", 0.5, 0, 0.5], ["S", "6c", 0, 0, 0.2516], ["S", "18h", 0.1583, 0.8417, 0.0821]], "relaxed_in": "r²SCAN", "starting_structure": "a calculated one from the Alexandria database"}, "ground_state": {"method": "r²SCAN", "program": "dft", "energy_above_hull_meV_per_atom": 28, "magnetic_order": "ferromagnetic"}, "notes_on_the_results": {"notes": ["By Löwdin's projections, Cu1's d orbitals hold 9.59 electrons, and dxy + dx²−y² − (dxz + dyz)/2 − dz² is +0.01, with z along the axis of Vzz; Cu2's d orbitals hold 9.74 electrons, and dxy + dx²−y² − (dxz + dyz)/2 − dz² is −0.05, with z along the axis of Vzz. These counts move charge from anions to cations, so they compare only between sites with like neighbours, and to about 0.03 electron. A positive imbalance makes Vzz more positive, but uneven p orbitals, which aren't counted, often outweigh it.", "At Sn, S1 and S2, a coarser mesh of k-points may change the gradient by up to a quarter, or by 0.04 × 10²¹ V/m² where it is small.", "The remaining notes are on the crystal's structure and ground state.", "The Cu ions lie on a symmetry axis and, by a rough count from the net moment, may have their d level partly filled. Uniform strains that split it led to no clearly lower state, but no run started from a Jahn–Teller distortion that alternates from ion to ion. So r²SCAN could have missed a gap that needs such a distortion, or an order of the orbitals or charges."]}, "run_times": {"this_property": ["r²SCAN single point with electric field gradients, 2 runs (14 atoms, spin-polarised): 23 s (7×7×7 k-mesh) and 38 s (9×9×9 k-mesh) on 16 vCPUs (AMD EPYC).", "r²SCAN single point (14 atoms, 400 k-points, spin-polarised): 37 s on 16 vCPUs (AMD EPYC).", "Together these used 26 vCPU-minutes."]}}